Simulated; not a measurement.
{"formula": "TaMnCo", "space_group": "Imma", "property": "electric field gradients and quadrupole couplings", "method": {"name": "r²SCAN", "program": "dft", "known_error": "In our tests on 74 crystals, none a known magnet or with a U, 83 quadrupole couplings lay typically 10% from the measured ones, but small ones can be far off, and in four salts with nearly degenerate d orbitals Fe's Mössbauer splittings were mostly 1.6 to 3 times too large."}, "notes": ["The gradients are for atoms at rest. Vzz is the tensor's principal value of largest size. A coupling is the size of eQVzz/h, for the isotope's tabulated quadrupole moment Q (Stone, IAEA, INDC(NDS)-0833, 2021).", "Spin–orbit coupling is left out, which can move the gradients at and beside Ta. In our tests it moved some heavy elements' by next to nothing, and Bi's in Bi₂Se₃ by over half.", "The gradients are those of the magnetic state, whose order, uneven filling of the orbitals or slight distortion can give a site a gradient or an asymmetry that the structure's symmetry forbids. Where it makes a site's atoms differ, the largest is given. An NQR line leaves out the hyperfine field of that order, which would split it.", "The remaining notes are on the crystal's structure and ground state.", "r²SCAN puts the magnetic metals Cr, Fe and Co too low in energy beside many of their compounds, so one that has been made can seem unstable, most of all where that element is among its competing phases.", "r²SCAN can give a metal moments that are too large, or that the real one lacks, and can choose the wrong order."], "caution": "Some of these results are doubtful; see the notes after them.", "values": {"sites": {"Ta": {"Vzz_1e21_V_per_m2": -4.35, "asymmetry": 0.45, "isotope": "181Ta", "quadrupole_coupling_size_MHz": 333, "highest_NQR_line_MHz": 69.9}, "Mn": {"Vzz_1e21_V_per_m2": -2.38, "asymmetry": 0.31, "isotope": "55Mn", "quadrupole_coupling_size_MHz": 19.0, "highest_NQR_line_MHz": 5.59}, "Co": {"Vzz_1e21_V_per_m2": -5.55, "asymmetry": 0.92, "Vzz_axis": "at 31° to its shortest bond (to Mn)", "isotope": "59Co", "quadrupole_coupling_size_MHz": 56.3, "highest_NQR_line_MHz": 11.0}}}, "structure": {"cell": {"a": 4.947, "b": 4.843, "c": 6.721}, "sites": [["Ta", "4e", 0, 0.25, 0.6296], ["Mn", "4c", 0.25, 0.25, 0.25], ["Co", "4a", 0, 0, 0]], "relaxed_in": "r²SCAN", "starting_structure": "a calculated one from the Alexandria database"}, "ground_state": {"method": "r²SCAN", "program": "dft", "energy_above_hull_meV_per_atom": 96, "magnetic_order": "ferromagnetic"}, "notes_on_the_results": {"notes": ["By Löwdin's projections, Co's d orbitals hold 7.76 electrons, and dxy + dx²−y² − (dxz + dyz)/2 − dz² is −0.12, with z along the axis of Vzz. These counts move charge from anions to cations, so they compare only between sites with like neighbours, and to about 0.03 electron. A positive imbalance makes Vzz more positive, but uneven p orbitals, which aren't counted, often outweigh it.", "At Ta and Mn, a coarser mesh of k-points may change the gradient by up to a quarter, or by 0.04 × 10²¹ V/m² where it is small.", "Where the asymmetry is near 1, Vzz's sign and axis say little."]}, "run_times": {"this_property": ["r²SCAN single point with electric field gradients, 2 runs (6 atoms, spin-polarised): 44 s (13×13×13 k-mesh) and 2.1 min (17×17×17 k-mesh) on 16 vCPUs (AMD EPYC).", "r²SCAN single point (6 atoms, 10×10×10 k-mesh, spin-polarised): 1.7 min on 4 vCPUs (AMD EPYC).", "Together these used 52 vCPU-minutes."]}}